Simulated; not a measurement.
{"formula": "MoMn2GeN", "space_group": "P4/mmm", "property": "magnetic ground state among collinear orders", "method": {"name": "r²SCAN", "program": "dft", "known_error": "On metals of V to Ni other than oxides and halides in our tests, it told rightly whether a magnet has a net moment or is an antiferromagnet in 82 of 96, made strong magnets' net moments 14% too large on average, and gave moments to 13 of 22 that have no magnetic order. Its competing phases and elements may have used any of our builds. Put on one zero, their energies agreed within 0.13 meV per atom in nine of ten, but about one magnetic run in fifty ended in another state."}, "notes": ["The moments are spins alone, and a site's is that within a sphere whose radius is about 0.4 of its atom's shortest bond.", "Plain r²SCAN's moments in the antiferromagnetic metals that we tested were about right where the measured ones are large, but 1 to 2 μB too high where those are about 2 μB or less. Plain r²SCAN also gives moments, small or large, to many metals that have no magnetic order."], "caution": "Some of these results are doubtful; see the notes after them.", "values": {"magnetic_order": "antiferromagnetic", "kind_of_order_is_decided_in_this_method": false, "net_moment_μB_per_formula_unit": 0.0, "site_moments_μB": {"Mo": -0.03, "Mn": [2.9, -2.9]}, "list_of_orders": [{"order": "spins opposed in all of the Mn–Mn pairs at 2.77 Å, none of the bridged Mn–Mn pairs at 3.91 Å and none of the Mn–Mn pairs at 4.18 Å", "energy_meV_per_magnetic_atom": -21}, {"order": "the ground state's order (spins opposed in all of the Mn–Mn pairs at 2.77 Å, none of the bridged Mn–Mn pairs at 3.91 Å and all of the Mn–Mn pairs at 4.18 Å)", "energy_meV_per_magnetic_atom": -15.9}, {"order": "spins opposed in all of the Mn–Mn pairs at 2.77 Å, none of the bridged Mn–Mn pairs at 3.91 Å and half of the Mn–Mn pairs at 4.18 Å", "energy_meV_per_magnetic_atom": -10.0}, {"order": "spins opposed in half of the Mn–Mn pairs at 2.77 Å, all of the bridged Mn–Mn pairs at 3.91 Å and all of the Mn–Mn pairs at 4.18 Å", "energy_meV_per_magnetic_atom": -2.8}, {"order": "parallel spins on Mn with Mo opposed", "energy_meV_per_magnetic_atom": 0}]}, "structure": {"cell": {"a": 3.929, "c": 4.097}, "sites": [["Mo", "1a", 0, 0, 0], ["Mn", "2e", 0, 0.5, 0.5], ["Ge", "1c", 0.5, 0.5, 0], ["N", "1b", 0, 0, 0.5]], "relaxed_in": "r²SCAN", "starting_structure": "a calculated one from the Alexandria database"}, "ground_state": {"method": "r²SCAN", "program": "dft", "energy_above_hull_meV_per_atom": 114}, "notes_on_the_results": {"notes": ["By their coarse meshes of k-points, the list's energies can be several meV off.", "The magnetic order is undecided, since the lowest states are too close to rank with confidence. One of them has a net moment of 0.4 μB per formula unit, and the values are for another. Spins are opposed in all of the Mn–Mn pairs at 2.78 Å and in none at 3.93 Å. The pairs that N bridges at over 140° are Mn–N–Mn at 3.93 Å (180°), all parallel.", "This is the lowest state found from 11 collinear starts. The list's distances and energies, per Mn, are from rougher runs with fewer k-points, on the structure relaxed from parallel spins. With the two compared states relaxed and with the full k-points, this state lies 31 meV per Mn below the state whose large Mn spins are parallel. The order that is lowest in the list ends 5.7 meV per Mn above this one. The list leaves out further states, from +120 up."]}}